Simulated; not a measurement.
{"formula": "Y2TiPt2In3", "space_group": "Amm2", "property": "orbital make-up of the electronic states", "method": {"name": "r²SCAN, with Löwdin's projections of the states", "program": "our DFT code", "known_error": "In our tests on 61 crystals, our DFT code and VASP agreed within 0.05 eV on a centre and 1 point on a share nine times in ten, but another choice of orbitals often changes a share by 10 to 60% of itself, and typically moves a centre by 0.1 eV, or by 0.3 for an early metal's d and 0.7 for a metal's p."}, "notes": ["Our DFT code projects the states on free atoms' orbitals, made orthogonal by Löwdin's method, and our own script averages over energy, so counts and shares are approximate.", "A shell's centre is the mean energy of the middle 80% of its filled states, over all its element's atoms, and its marks are the means around their 10% and 90% points. Its count includes its share of the bonds, so a formally empty shell has one too.", "Energies are from the Fermi level, and states are counted down to −12 eV, or −17 for Y 4d, Ti 3d, In 5s and In 5p. A shell may have gaps between its marks, so its centre is a mean and needn't be a level. Weight in a distant band can pull a mark far out, and the centre too.", "Densities of states are of both spins, and are converged to about 5%, except beside narrow peaks and in dips. Those at the Fermi level are averaged over about 0.1 eV, so beside a steep edge they take in its tail.", "The rest of the states lies in shells that aren't named, such as most elements' outer s, or in no orbital, as between the atoms. Most metals' empty p shells aren't projected on, so their neighbours' counts and shares take in part of that weight.", "The d shell of Y is wide enough to take in part of the neighbours' states, so its weight in the filled states and at the Fermi level can be too high.", "These states are calculated without spin–orbit coupling, which would split In 5p and Pt 5d."], "structure": {"cell": {"a": 3.444, "b": 13.293, "c": 7.536}, "sites": [["Y", "4d", 0, 0.2111, 0], ["Ti", "2a", 0, 0, 0.3616], ["Pt", "4e", 0.5, 0.1514, 0.2975], ["In", "2b", 0.5, 0, 0.0263], ["In", "4e", 0.5, 0.1112, 0.6702]], "relaxed_in": "r²SCAN", "starting_structure": "a calculated one from the Open Quantum Materials Database"}, "values": {"filled_shells": {"Y 4d": {"electrons_per_atom": 2.1, "centre_eV": -2.63, "lower_mark_eV": -5.7, "upper_mark_eV": -0.4}, "Ti 3d": {"electrons_per_atom": 2.7, "centre_eV": -2.03, "lower_mark_eV": -4.8, "upper_mark_eV": -0.2}, "Pt 5d": {"electrons_per_atom": 8.9, "centre_eV": -3.75, "lower_mark_eV": -4.7, "upper_mark_eV": -2.4}, "In 5s": {"electrons_per_atom": 1.1, "centre_eV": -5.85, "lower_mark_eV": -8.2, "upper_mark_eV": -2.2}, "In 5p": {"electrons_per_atom": 2.2, "centre_eV": -2.75, "lower_mark_eV": -6.5, "upper_mark_eV": -0.5}}, "states_at_the_fermi_level_per_eV_per_atom": 0.5, "mean_states_per_eV_per_atom_in_ranges_from_the_fermi_level": {"−1.5 to 0 eV": 0.59, "−0.3 to 0 eV": 0.59, "0 to 0.3 eV": 0.44, "0 to 1.5 eV": 0.78}, "shares_at_the_fermi_level_percent": {"Ti 3d": 30, "Y 4d": 26, "In 5p": 22, "Pt 5d": 8, "In 5s": 2, "the rest": 11}, "states_at_the_fermi_level_per_eV_per_atom_of_its_element": {"Y 4d": 0.52, "Ti 3d": 1.21, "Pt 5d": 0.17, "In 5s": 0.033, "In 5p": 0.3}}, "ground_state": {"method": "r²SCAN", "program": "our DFT code", "energy_above_hull_meV_per_atom": 92, "magnetic_order": "none"}, "notes_on_the_results": {"notes": ["Within 1.5 eV of the Fermi level the density of states, per eV and atom and averaged over about 0.1 eV, is highest (1.28) at +1.25 eV. Within 1.5 eV of the Fermi level it is lowest (0.42) at +0.25 eV."]}, "run_times": {"this_property": ["Our DFT code, r²SCAN single point with density of states (8 atoms, 360 k-points, 1,900-point k-mesh for the density of states): 42 s on 16 vCPUs (AMD EPYC)."]}}